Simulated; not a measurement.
{"formula": "La2MnCdAs2O2", "space_group": "P-4m2", "property": "relaxed structure and formation energy", "method": {"name": "r²SCAN", "program": "dft", "known_error": "On compounds other than oxides and halides in our tests, it missed measured formation enthalpies by 0.06 eV per atom and volumes by 1.6% on average. Its competing phases and elements may have used any of our builds. Put on one zero, their energies agreed within 0.13 meV per atom in nine of ten, but about one magnetic run in fifty ended in another state."}, "notes": ["A learned potential took the relaxation's first steps, and DFT finished it. No distortion of lower symmetry was looked for, except any that an order of spins or orbitals brings, so the crystal may be unstable against one.", "The hull is built from a list of measured and predicted phases of these elements, in the same method. Most of those were relaxed by a learned potential and then loosely by DFT, which in a few left the potential's cell as it was.", "In our tests the cohesive energies of 22 transition metals missed by 0.4 eV per atom on average, and a compound carries its elements' errors in proportion.", "A label such as O1 counts that element's sites, in the structure's order.", "Our list of phases has no other structure of this formula, so none was compared.", "Its gap is called direct or indirect in the zone of the magnetic cell, which is twice as large as the crystal's primitive cell and folds its bands.", "r²SCAN can choose the wrong magnetic order, or give one to a crystal that really has none."], "caution": "Some of these results are doubtful; see the notes after them.", "values": {"formation_energy_eV_per_atom": -2.086, "energy_above_hull_meV_per_atom": 21, "cohesive_energy_eV_per_atom": 5.03, "band_gap_eV": 1.48, "gap_is_direct": false, "least_direct_gap_eV": 1.5, "density_g_per_cm3": 6.47, "volume_Å3_per_atom": 20.11, "magnetic_order": "antiferromagnetic", "kind_of_order_is_decided_in_this_method": true, "net_moment_μB_per_formula_unit": 0.0, "dimensions_of_bonding": 3, "is_polar": false, "nearest_neighbours_Å": {"La–O": 2.4, "Cd–As": 2.66, "Mn–As": 2.66}, "neighbours": {"La": "4 O at 2.40 Å and 4 As at 3.45 Å [1 more As at 4.13 Å]", "Mn": "4 As at 2.66 Å and 4 Cd at 2.95 Å [MnAs₄ tetrahedron, angles 103 to 113°]", "Cd": "4 As at 2.66 Å and 4 Mn at 2.95 Å [CdAs₄ tetrahedron, angles 103 to 113°]", "As": "2 Mn at 2.66 Å, 2 Cd at 2.66 Å and 4 La at 3.45 Å", "O1": "4 La at 2.40 Å", "O2": "4 La at 2.40 Å"}, "shortest_distances_of_other_pairs_Å": {"La–La": 3.78}, "lowest_mixture_of_other_formulas": [{"formula": "LaCdAsO", "space_group": "P4/nmm", "share_of_atoms": 0.5, "formation_energy_eV_per_atom": -2.017, "structure_is_from": "Alexandria"}, {"formula": "LaMnAsO", "space_group": "P4/nmm", "share_of_atoms": 0.5, "formation_energy_eV_per_atom": -2.198, "structure_is_from": "our own calculations"}], "energy_above_that_mixture_meV_per_atom": 21}, "structure": {"cell": {"a": 4.178, "c": 9.215}, "sites": [["La", "2g", 0, 0.5, 0.3723], ["Mn", "1a", 0, 0, 0], ["Cd", "1b", 0.5, 0.5, 0], ["As", "2g", 0, 0.5, 0.8208], ["O", "1c", 0.5, 0.5, 0.5], ["O", "1d", 0, 0, 0.5]], "relaxed_in": "r²SCAN", "before_relaxation": {"source": "a calculated one from the Open Quantum Materials Database", "space_group": "P-4m2", "cell": {"a": 4.2, "c": 9.169}, "sites": [["La", "2g", 0, 0.5, 0.3735], ["Mn", "1a", 0, 0, 0], ["Cd", "1b", 0.5, 0.5, 0], ["As", "2g", 0, 0.5, 0.8132], ["O", "1c", 0.5, 0.5, 0.5], ["O", "1d", 0, 0, 0.5]]}}, "notes_on_the_results": {"notes": ["Through its 4 As and 4 O, La shares faces with 4 La, edges with 4 La, 2 Mn and 2 Cd, and corners with 4 La, 4 Mn and 4 Cd. Through its 4 As, Mn shares edges with 4 La and 4 Cd, and corners with 8 La and 4 Mn (Mn–As–Mn 103°). Through its 4 As, Cd shares edges with 4 La and 4 Mn, and corners with 8 La and 4 Cd (Cd–As–Cd 103°).", "The formation energy is relative to double hcp La, antiferromagnetic δ-Mn (lower in r²SCAN than its usual form), hcp Cd, black As (not its usual form) and O₂ molecules.", "Without a U, the gap in r²SCAN of a compound with moments on an open d shell can be several times too narrow."]}, "run_times": {"relaxation_and_ground_state": ["The learned potential PET-OMat, first guess at the structure, which DFT may not use (8 atoms): 11 s on 4 vCPUs (AMD EPYC).", "r²SCAN single point, 10 runs (spin-polarised): from 12 s (8 atoms, 72 k-points, light settings) to 26 s (16 atoms, 54 k-points, light settings) on 4 vCPUs (Intel Xeon), summing to 3.1 min.", "r²SCAN single point (16 atoms, 147 k-points, spin-polarised): 7 s on 16 vCPUs (AMD EPYC).", "r²SCAN relaxation (8 atoms, 128 k-points, spin-polarised, 6 steps): 43 s on 4 vCPUs (Intel Xeon).", "r²SCAN relaxation (16 atoms, 32 k-points, spin-polarised, 6 steps): 10 s on 16 vCPUs (Intel Xeon).", "r²SCAN single point with band energies, 2 runs (16 atoms, 147 k-points, spin-polarised): 21 s (bands at 14 k-points) and 51 s (bands at 40 k-points) on 16 vCPUs (Intel Xeon).", "Together these used 40 vCPU-minutes."]}}